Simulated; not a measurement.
{"formula": "BaCuTeF", "space_group": "P4/nmm", "property": "relaxed structure and ground state", "method": {"name": "LDA", "program": "dft", "in_general": "The crystal is relaxed with density functional theory in a plane-wave PAW code, using LDA, the local density approximation, with spin. DFT starts from a learned potential's guess (PET-MAD or PET-OMat) where that lies near the starting structure, and from the starting structure too where the guess goes far. A few collinear magnetic orders are tried wherever a moment survives, and the relaxation keeps the starting symmetry unless such an order lowers it. All this is at 0 K, for perfectly ordered crystals, without zero-point energy, spin–orbit coupling, a Hubbard U or long-range dispersion forces.", "caveats": ["Spin–orbit coupling, which is left out, may narrow this gap. In our tests on 257 tellurides, pooled over methods from PBE and r²SCAN to hybrids and G₀W₀, it took 0.2 eV off the gap in the median, and up to 0.6.", "Its PAW files were made for PBE, and in tests two programs' LDA formation energies typically differed by 0.01 eV per atom, and by 0.02 in oxides."]}, "structure": {"origin_choice": 2, "cell": {"a": 4.313, "c": 9.111}, "sites": [["Ba", "2c", 0.25, 0.25, 0.3418], ["Cu", "2a", 0.75, 0.25, 0], ["Te", "2c", 0.25, 0.25, 0.8384], ["F", "2b", 0.75, 0.25, 0.5]], "relaxed_in": "LDA", "starting_structure": "a calculated one from the Materials Project", "before_relaxation": {"space_group": "P4/nmm", "origin_choice": 2, "cell": {"a": 4.449, "c": 9.527}, "sites": [["Ba", "2c", 0.25, 0.25, 0.3412], ["Cu", "2a", 0.75, 0.25, 0], ["Te", "2c", 0.25, 0.25, 0.8409], ["F", "2b", 0.75, 0.25, 0.5]]}}, "values": {"volume_Å3_per_atom": 21.18, "density_g_per_cm3": 6.81, "formation_energy_eV_per_atom": -2.032, "band_gap_eV": 0.77, "least_direct_gap_eV": 0.77, "magnetic_order": "none"}, "notes_on_the_results": {"notes": ["Relaxed BaCuTeF: space group P4/nmm, 8 atoms in the primitive cell, 21.18 Å³ per atom, 6.81 g/cm³", "Neighbours: Ba has 4 F at 2.59 Å and 4 Te at 3.46 Å [BaF₄Te₄ square antiprism]. Cu has 4 Te at 2.61 Å and 4 Cu at 3.05 Å [CuTe₄ tetrahedron]. Te has 4 Cu at 2.61 Å and 4 Ba at 3.46 Å. F has 4 Ba at 2.59 Å. The shortest Ba–Cu distance is 3.79 Å.", "Formation energy: −2.032 eV per atom, from bcc Ba (space group Im-3m), fcc Cu (space group Fm-3m), trigonal Te (space group P3_121) and F₂ molecules.", "Magnetism: no moments survive from a start with parallel spins.", "Band gap (LDA): 0.77 eV, direct, at Γ. Spin–orbit coupling, which is left out, may narrow this gap. In our tests on 257 tellurides, pooled over methods from PBE and r²SCAN to hybrids and G₀W₀, it took 0.2 eV off the gap in the median, and up to 0.6."]}, "run_times": {"this_calculation": ["LDA single point, 3 runs (8 atoms): from 5 s (64 k-points, spin-polarised) to 8 s (256 k-points) on 4 vCPUs (AMD EPYC), summing to 20 s.", "LDA relaxation (8 atoms, 100 k-points, 6 steps): 9 s on 4 vCPUs (AMD EPYC).", "LDA single point with band energies, 2 runs (8 atoms, 128 k-points): 5 s (bands at 3 k-points) and 10 s (bands at 91 k-points) on 4 vCPUs (AMD EPYC).", "Together these used 2.9 vCPU-minutes."]}}